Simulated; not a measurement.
{"formula": "Ga3AlO6", "space_group": "R-3", "property": "electronic permittivity and Born charges", "method": {"name": "HSE06 perturbation theory, with the ions held, on the structure from r²SCAN", "program": "dft", "known_error": "In our tests of HSE06 on 19 crystals without moments, the electronic permittivity was typically 2% from the measured one, and at worst 35% too low."}, "notes": ["Those differ slightly, which adds to the error of any difference between the runs, and can by itself fail a check.", "The indices and the reflectance, at normal incidence, hold well below the gap and above the vibrations, and the polarisability is by Clausius and Mossotti's relation. A single permittivity is a mean over directions, and the single index and the reflectance follow from the mean electronic permittivity. The principal indices are listed lowest first, and the birefringence is their spread.", "Tensors have x along a and y in the plane of a and b, and a Born tensor is that of the atom at its site's listed position, with a row for each direction of the field. An element's sites are numbered in the structure's order.", "The structure's stability wasn't tested in HSE06.", "The remaining notes are on the crystal's structure and ground state.", "The gap in r²SCAN is typically 20 to 30% too narrow, by our tests."], "caution": "Some of these results are doubtful; see the notes after them.", "structure": {"cell": {"a": 4.929, "c": 26.675}, "sites": [["Ga", "6c", 0, 0, 0.0737], ["Ga", "6c", 0, 0, 0.1784], ["Ga", "6c", 0, 0, 0.3213], ["Al", "6c", 0, 0, 0.4258], ["O", "18f", 0.001, 0.2994, 0.3759], ["O", "18f", 0.0109, 0.6955, 0.1246]], "relaxed_in": "r²SCAN", "starting_structure": "an ordered model of a disordered alloy, made by putting other elements into a structure from the Materials Project or the Crystallography Open Database and relaxing it with the learned potential PET-OMat"}, "values": {"electronic_permittivity": 3.63, "refractive_index": 1.91, "principal_refractive_indices": [1.89, 1.914, 1.914], "birefringence": 0.024, "reflectance_below_the_gap": 0.097, "electronic_polarisability_Å3_per_formula_unit": 10.4, "electronic_permittivity_tensor": [[3.66, 0, 0], [0, 3.66, 0], [0, 0, 3.57]], "born_charges_e": [{"site": "Ga1", "mean": 3.29, "tensor": [[3.28, 0.07, 0], [-0.07, 3.28, 0], [0, 0, 3.32]]}, {"site": "Ga2", "mean": 3.24, "tensor": [[3.28, -0.08, 0], [0.08, 3.28, 0], [0, 0, 3.15]]}, {"site": "Ga3", "mean": 3.26, "tensor": [[3.29, 0.01, 0], [-0.01, 3.29, 0], [0, 0, 3.21]]}, {"site": "Al", "mean": 3.11, "tensor": [[3.11, 0.05, 0], [-0.05, 3.11, 0], [0, 0, 3.1]]}, {"site": "O1", "mean": -2.16, "tensor": [[-2.13, 0.07, 0.36], [0.09, -2.21, 0.16], [0.45, 0.22, -2.14]]}, {"site": "O2", "mean": -2.14, "tensor": [[-2.05, 0.08, 0.26], [0.09, -2.24, 0.19], [0.38, 0.24, -2.12]]}]}, "ground_state": {"method": "r²SCAN", "program": "dft", "energy_above_hull_meV_per_atom": 21, "magnetic_order": "none"}, "notes_on_the_results": {"notes": ["The field's k-mesh was a little too coarse. So HSE06's response is corrected by two thirds of the change that r²SCAN shows from that mesh to a converged one, since HSE06's electronic permittivity changed by about that share in our tests. Uncorrected, the mean electronic permittivity is 3.61."]}, "run_times": {"this_property": ["HSE06 single point (20 atoms, 16 k-points): 10 s on 16 vCPUs (AMD EPYC).", "HSE06 DFPT permittivity and Born charges with their ground state (20 atoms, 16 k-points): 4.9 min on 16 vCPUs (AMD EPYC).", "r²SCAN DFPT permittivity and Born charges with their ground state (20 atoms, 16 k-points): 76 s on 4 vCPUs (AMD EPYC).", "r²SCAN DFPT permittivity and Born charges with their ground state (20 atoms, 50 k-points, 50-point k-mesh for the density and further k-points of its own for the field's response): 14 s on 16 vCPUs (AMD EPYC).", "Together these used 90 vCPU-minutes."]}}